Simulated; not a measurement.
{"formula": "LuNi2", "space_group": "Fd-3m", "property": "vacancy", "of": {"defect": "Ni vacancy", "charge": 0}, "method": {"name": "r²SCAN supercell, relaxed in a fixed cell", "program": "dft", "known_error": "In 25 pure metals the vacancy's energy was 0.3 eV from the measured one on average and up to 1.1 eV off; no alloy or metallic compound was checked, and of magnetic compounds only two oxides, whose O vacancies were 0.3 and 0.9 eV too high."}, "notes": ["It is in a supercell of 48 atoms that repeats every 9.9 Å.", "In the compound the chemical potential of Ni is at most its element's, and wherever it is lower, the vacancy costs less by as much."], "caution": "The crystal's structure or ground state is in some doubt; see the notes after the results.", "values": {"formation_energy_with_its_atom_put_in_its_element_eV": 2.29, "the_same_with_no_atom_moved_eV": 2.31, "element_as": "ferromagnetic fcc Ni (space group Fm-3m)", "change_of_net_moment_muB": 0.0}, "structure": {"origin_choice": 2, "cell": {"a": 7.002}, "sites": [["Lu", "8a", 0.125, 0.125, 0.125], ["Ni", "16d", 0.5, 0.5, 0.5]], "relaxed_in": "r²SCAN", "starting_structure": "a measured one from the Crystallography Open Database"}, "ground_state": {"method": "r²SCAN", "program": "dft", "energy_above_hull_meV_per_atom": 0, "magnetic_order": "none"}, "notes_on_the_results": {"notes": ["Relaxing moves the nearest atoms: 6 Ni by 0.01 Å outwards; 6 Lu by under 0.01 Å.", "A learned potential (PET-OMat) gave DFT its first guess, and found no other low minimum by pushing the atoms around this vacancy.", "The remaining notes are on the crystal's structure and ground state.", "Learned potentials relaxed some other structures of this formula and put them higher, and DFT didn't calculate them, so one may still be lower."]}, "run_times": {"this_property": ["The learned potential PET-OMat, relaxations of a supercell with a vacancy (47 atoms, 1 defect position): 19 s on 16 vCPUs (Intel Xeon).", "r²SCAN relaxation in a fixed cell, 2 runs (3×3×3 k-mesh): 43 s (48 atoms, 3 steps) and 47 s (47 atoms, 4 steps) on 16 vCPUs (Intel Xeon).", "r²SCAN single point, 3 runs (47 atoms): from 85 s (3×3×3 k-mesh, spin-polarised) to 2.4 min (6×6×6 k-mesh) on 16 vCPUs (Intel Xeon), summing to 5.4 min.", "r²SCAN single point, 3 runs: from 5 s (6 atoms, 6×6×6 k-mesh) to 79 s (47 atoms, 3×3×3 k-mesh) on 4 vCPUs (Intel Xeon), summing to 99 s.", "Together these used 2.0 vCPU-hours.", "Its runs, timed or not, include those on the perfect crystal, but not any shared ones behind its element's energy."]}}